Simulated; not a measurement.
{"material": "amorphous GeO₂", "defect": "interstitial Ti", "method": "These results are calculated by density functional theory, in the hybrid HSE06 unless a key names another functional. The film is modelled by 6 periodic cells, with no surface, which were chosen from 11 for a low energy and a wide gap. First the learned potential PET-MAD-S 1.6 quenched them from the melt at about 60 K/ps, with springs to keep hot anions from pairing. r²SCAN then aged each by keeping whichever of over 100 local disturbances lowered it, and r²SCAN+rVV10 relaxed it to zero stress. Plain r²SCAN then relaxed its atoms once more. Each site is a random hollow of a cell. The film only relaxes about the defect, and isn't melted or annealed with it, so an impurity that was there during growth may be bonded otherwise. The search can move the defect by a bond or more, and to another place at each charge. Our plane-wave PAW DFT code relaxed each charge at fixed volume and spin, first in r²SCAN (500 eV) from distorted starts and from the neighbouring charges' structures, and then in HSE06 (450 eV) from the best of those, at the k-point (¼, ¼, ¼), with Γ too for the band edges. Spin–orbit coupling and zero-point motion are left out. Charged cells have Kumagai and Oba's correction, and vertical levels that of Gake et al., both in our own code, with the film's dielectric constants from perturbation theory in r²SCAN, at Γ in one to three of its cells. A carrier that is trapped away from the defect gets a point charge of its own, even in a neutral cell. Where such a neutral has one pair and no spin, the defect's point charge is shifted by the dipole of the ions' moves. With a distant carrier the correction is rough, and can be off by more than the error stated below.", "known_error": "In our tests, mostly on vacancies, H and main-group guests in oxides and nitrides, a site's thermodynamic level in HSE06 moved by 0.05 eV in VASP at the same structures (root mean square), by 0.2 in a cell four times as large, and by 0.2 with 60% more starts, which moved a mean of six sites by 0.1. Most hardly moved, and a few by 1 eV or more. Those starts moved HSE06's vertical levels by 0.4 eV, and formation energies in both HSE06 and r²SCAN by 0.2, apart from two sites in Si₃N₄. Where we compared them, HSE06's gaps of such cells lay from about 1.5 eV under measured ones (SiO₂ and AlN) to about 1 over (Nb₂O₅), so whether a level near an edge is in a real film's gap isn't settled.", "check_against_measurements": "In HSE06, eleven vertical levels in amorphous oxides were 0.9 eV from measured absorption, photoemission and detrapping energies (root mean square), which misses our bar of 0.6, though an absorption also has the attraction that these leave out. The error in a change was 1.2 eV, against 2.1 for predicting none. HSE06's thermodynamic levels in two silicate glasses failed against redox potentials in melts: under 80% of pairs were in order, and changes were worse than predicting none. A melt compensates each charge and these cells don't, and the errors follow the defect's charge, by about 1 eV for each unit.", "definitions": "A level is the Fermi level at which two relaxed charges are equal in energy, whatever barrier lies between them. A vertical level keeps the atoms of its first charge, and has no attraction between electron and hole. Each method's edges are its own highest filled and lowest empty levels of the same cell with nothing added. They can be tail states, and they and the film's own traps can lie on the miscoordinated atoms that a fast quench leaves. U is the level at which a charge gains an electron less that at which it loses one. It is given only at sites where every carrier is on or beside the defect, and the spin on the Ti changes in both steps with no bond between anions made or broken, so its mean needn't be the difference of the mean levels. A carrier counts as spread if under about half of it lies in a sphere of 15 atoms' volume. So small a cell can't hold a shallow, hydrogen-like state. A state with no unpaired electron is spin-restricted. Each method has its own state of each charge, which is the lowest that it found before any correction, except that one with a spread carrier has to be 0.7 eV lower to count, and one with a carrier trapped elsewhere 0.5 eV. Charges that weren't tried can be lower, as the film itself can trap further carriers. A bond is any contact within 0.45 Å of the covalent radii's sum that no third atom bridges at over 80°. But two cations, or two anions, that have two N or O neighbours in common count as bonded only if they share a filled orbital near the gap. Formation energies have the Fermi level at the method's own valence edge, and exchange atoms with ω-Ti. They leave out what the glass itself gained, where undoing the defect shows a gain. If the Ti held all the change, its formal valence would be the charge. An atom's spin or share is that in its Voronoi cell. Where a state lists contacts between the film's cations, two that have an N or O neighbour in common appear only if they share a filled orbital near the gap. A real bond can be missing from that list.", "charges_tried": ["+2", "+1", "0"], "charges_left_out_as_too_large_for_the_cell": ["+4", "+3"], "site": "3 of 6", "place_angstrom": [9.65, 9.05, 9.78], "the_host_cells_atoms_by_number_of_bonds_in_r2scan": {"Ge": {"4": 36}, "O": {"2": 72}}, "structure_before_relaxing_made_from_the_r2scan_host": {"lattice_angstrom": [[11.871, 0.337, -0.143], [0.337, 11.503, -0.163], [-0.143, -0.163, 11.832]], "positions_angstrom": {"Ge1": [6.49, 5.72, 2.57], "Ge2": [10.63, 5.95, 10.09], "Ge3": [8.64, 4.11, 6.23], "Ge4": [8.66, 0.97, 2.35], "Ge5": [1.53, 6.76, 9.7], "Ge6": [4.38, 7.47, 6.93], "Ge7": [0.75, 2.35, 8.6], "Ge8": [7.07, 1.89, 9.2], "Ge9": [2.0, 2.02, 1.75], "Ge10": [11.28, 3.76, 1.53], "Ge11": [10.43, 9.79, 6.23], "Ge12": [10.94, 9.11, 3.03], "Ge13": [4.74, 0.14, 9.96], "Ge14": [5.95, 2.52, 6.36], "Ge15": [2.96, 2.74, 10.77], "Ge16": [10.2, 1.43, 7.1], "Ge17": [7.87, 9.61, 2.32], "Ge18": [10.35, 2.69, 4.35], "Ge19": [2.46, -0.08, 8.07], "Ge20": [8.98, 5.79, 0.71], "Ge21": [9.36, 3.16, 10.89], "Ge22": [9.09, 7.11, 7.65], "Ge23": [11.99, 11.28, 1.02], "Ge24": [6.32, 7.17, 9.45], "Ge25": [1.17, 9.81, 10.39], "Ge26": [5.7, 9.36, 11.66], "Ge27": [5.48, 4.32, 10.56], "Ge28": [6.53, 2.87, 1.51], "Ge29": [1.08, 4.96, 7.02], "Ge30": [4.41, 2.28, 3.77], "Ge31": [5.75, 7.99, 4.33], "Ge32": [1.73, 9.08, 6.42], "Ge33": [0.99, 6.77, 4.46], "Ge34": [3.48, 6.62, 2.73], "Ge35": [3.84, 4.47, 5.81], "Ge36": [3.2, 8.12, 0.17], "O37": [11.49, 7.48, 3.33], "O38": [11.06, 1.67, 5.58], "O39": [2.1, 1.61, 7.77], "O40": [6.76, 9.13, 3.55], "O41": [5.52, 8.43, 6.01], "O42": [2.46, 7.19, 1.43], "O43": [9.08, 2.77, 7.31], "O44": [4.82, 8.44, 0.72], "O45": [2.28, 10.72, 6.39], "O46": [10.09, 0.27, 1.73], "O47": [4.38, 3.99, 4.21], "O48": [9.88, 4.24, 5.01], "O49": [7.93, 7.46, 8.9], "O50": [0.08, 3.75, 7.76], "O51": [7.67, 6.58, 1.54], "O52": [3.05, 7.05, 10.5], "O53": [8.33, 4.36, -0.11], "O54": [6.54, 6.42, 4.16], "O55": [0.44, 5.8, 10.69], "O56": [4.79, 3.66, 7.03], "O57": [0.74, 8.33, 9.57], "O58": [7.11, 3.57, 5.57], "O59": [8.68, 1.9, 9.9], "O60": [10.59, 2.71, 0.29], "O61": [4.82, 10.84, 11.33], "O62": [4.43, 10.92, 8.32], "O63": [7.86, 1.84, 1.06], "O64": [2.23, 5.81, 3.68], "O65": [4.19, 7.98, 3.56], "O66": [1.06, 0.57, 1.58], "O67": [0.29, 6.03, 5.89], "O68": [5.19, 6.67, 8.23], "O69": [9.32, 8.48, 6.59], "O70": [6.66, 1.46, 7.54], "O71": [6.44, 0.49, 10.02], "O72": [2.78, 1.84, 3.31], "O73": [0.3, 9.51, 2.17], "O74": [10.33, 5.21, 1.71], "O75": [7.35, 9.62, 0.65], "O76": [1.84, 11.0, 9.33], "O77": [2.95, 8.32, 7.47], "O78": [11.46, 2.91, 3.05], "O79": [10.56, 6.72, 8.52], "O80": [6.13, 5.95, 10.69], "O81": [3.72, 4.3, 10.41], "O82": [9.85, 11.31, 6.92], "O83": [3.98, 1.7, 9.82], "O84": [1.92, 5.91, 8.23], "O85": [11.67, 10.81, 11.13], "O86": [1.7, 8.34, 4.85], "O87": [10.59, 10.02, 4.5], "O88": [3.21, 2.17, 0.51], "O89": [3.9, 6.21, 5.83], "O90": [6.46, 3.53, 9.34], "O91": [1.13, 3.53, 1.41], "O92": [9.57, 6.65, 11.31], "O93": [7.99, 11.25, 2.85], "O94": [11.98, 9.39, 6.93], "O95": [5.69, 3.48, 0.15], "O96": [11.3, 1.53, 8.46], "O97": [8.88, 1.99, 3.73], "O98": [5.07, 1.51, 5.2], "O99": [4.82, 5.72, 2.0], "O100": [5.89, 8.75, 10.04], "O101": [9.41, 8.8, 2.23], "O102": [2.19, 4.01, 6.08], "O103": [1.3, 2.78, 10.2], "O104": [5.44, 1.89, 2.43], "O105": [2.25, 9.48, 11.74], "O106": [10.28, 4.25, 9.87], "O107": [7.13, 4.12, 2.59], "O108": [8.41, 5.7, 6.88], "Ti109": [9.65, 9.05, 9.78]}}, "gap_in_hse06_ev": 5.15, "gap_in_r2scan_ev": 3.84, "levels": [{"charges": "+2/+1", "above_valence_edge_in_hse06_ev": null, "below_conduction_edge_in_hse06_ev": null, "notes_on_hse06": ["Here there is no value, as our model of point charges can't reliably place the carriers of charge +1."]}, {"charges": "+1/0", "above_valence_edge_in_hse06_ev": null, "below_conduction_edge_in_hse06_ev": null, "notes_on_hse06": ["Here there is no value, as our model of point charges can't reliably place the carriers of charge +1 and 0."]}, {"charges": "+2/0", "above_valence_edge_in_hse06_ev": null, "below_conduction_edge_in_hse06_ev": null, "notes_on_hse06": ["Here there is no value, as our model of point charges can't reliably place the carriers of charge 0."]}], "states_in_hse06": [{"charge": "+2", "unpaired_electrons": 2, "carriers": "on or beside the defect", "lowest_of_the_charges_tried_at_fermi_levels": "unknown, as one charge has no reliable energy", "formation_energy_in_r2scan_ev": -5.19, "correction_included_in_hse06_ev": 1.61, "bonds_of_the_added_Ti": "O at 2.22, O at 2.24, O at 2.33, O at 2.35, O at 2.44 Å", "atoms_with_most_spin": [{"atom": "Ti109", "spin": 1.84}], "other_minima": [{"uncorrected_energy_over_this_in_hse06_ev": 0.09, "unpaired_electrons": 2}], "unpaired_electrons_tried_in_either_method": [0, 2], "starts": {"HSE06": 2, "r²SCAN": 17}, "largest_force_ev_per_angstrom": 0.013, "relaxed_positions_of_atoms_that_moved_over_0.15_angstrom": {"Ge23": [11.97, 11.4, 1.12], "O40": [7.01, 8.93, 3.51], "O46": [10.11, 0.31, 1.93], "O52": [2.96, 7.19, 10.46], "O55": [0.44, 5.65, 10.75], "O57": [0.41, 8.2, 10.11], "O62": [4.28, 10.89, 8.41], "O73": [0.17, 9.4, 1.97], "O75": [7.43, 9.53, 0.53], "O76": [1.57, 10.82, 9.16], "O78": [11.37, 2.77, 3.04], "O84": [1.76, 6.09, 8.22], "O85": [11.53, 10.64, 11.28], "O92": [9.76, 6.67, 11.44], "O97": [8.82, 1.9, 3.87], "O101": [9.57, 8.91, 1.97], "Ti109": [10.75, 8.62, 11.87]}}, {"charge": "+1", "unpaired_electrons": 1, "carriers": "some trapped elsewhere in the film", "lowest_of_the_charges_tried_at_fermi_levels": "unknown, as one charge has no reliable energy", "bonds_of_the_added_Ti": "O at 1.78, O at 1.79, O at 1.82, O at 1.89 Å", "atoms_with_most_spin": [{"atom": "Ge2", "spin": 0.5, "from_the_added_atom_angstrom": 4.2, "bonds": "O at 1.76, O at 1.76, O at 1.79 Å"}, {"atom": "O106", "spin": 0.12, "from_the_added_atom_angstrom": 5.8, "bonds": "Ge at 1.74, Ge at 1.79 Å"}, {"atom": "O79", "spin": 0.1, "from_the_added_atom_angstrom": 4.7, "bonds": "Ge at 1.74, Ge at 1.76 Å"}], "trapped_pairs": [{"what": "a pair of electrons", "mainly_on": [{"atom": "Ge23", "share": 0.43, "from_the_added_atom_angstrom": 4.0, "bonds": "O at 1.76, O at 2.12 Å"}, {"atom": "O66", "share": 0.11, "from_the_added_atom_angstrom": 4.7, "bonds": "Ge at 1.75, Ge at 1.76 Å"}]}], "other_minima": [{"uncorrected_energy_over_this_in_hse06_ev": 1.91, "unpaired_electrons": 1, "carriers": "some spread over the cell"}], "unpaired_electrons_tried_in_either_method": [1, 3], "starts": {"HSE06": 2, "r²SCAN": 20}, "largest_force_ev_per_angstrom": 0.019, "relaxed_positions_of_atoms_that_moved_over_0.15_angstrom": {"Ge1": [6.38, 5.99, 2.47], "Ge2": [10.75, 5.86, 9.84], "Ge3": [8.57, 3.88, 5.95], "Ge4": [8.79, 0.75, 1.83], "Ge5": [1.83, 6.44, 9.67], "Ge6": [4.42, 7.62, 6.99], "Ge9": [2.03, 2.77, 1.9], "Ge10": [11.19, 4.29, 1.75], "Ge12": [10.52, 8.9, 3.25], "Ge13": [4.66, 0.01, 9.97], "Ge14": [5.9, 2.38, 6.49], "Ge15": [2.9, 2.61, 10.88], "Ge17": [7.58, 9.91, 2.59], "Ge18": [10.41, 2.29, 4.01], "Ge20": [8.95, 6.39, 0.65], "Ge21": [9.31, 3.48, 10.86], "Ge22": [9.15, 6.82, 7.27], "Ge23": [12.21, 13.08, -0.37], "Ge24": [6.47, 7.05, 9.34], "Ge25": [1.21, 9.44, 10.16], "Ge26": [6.02, 9.03, 11.6], "Ge27": [5.45, 4.19, 10.39], "Ge28": [6.58, 3.04, 1.54], "Ge29": [1.27, 4.95, 7.0], "Ge30": [4.51, 2.41, 3.81], "Ge31": [5.66, 8.25, 4.39], "Ge32": [1.6, 9.18, 6.29], "Ge33": [0.85, 6.84, 4.55], "Ge34": [3.37, 6.81, 2.84], "Ge35": [4.0, 4.45, 5.95], "O37": [11.17, 7.33, 3.62], "O38": [11.08, 1.56, 5.44], "O39": [2.12, 1.66, 8.01], "O40": [6.29, 9.7, 3.69], "O41": [5.58, 8.57, 6.09], "O42": [2.45, 7.51, 1.55], "O43": [9.18, 2.77, 7.18], "O44": [4.97, 8.26, 0.64], "O46": [9.25, -0.39, 0.6], "O47": [4.6, 4.07, 4.35], "O48": [8.93, 3.11, 4.42], "O49": [7.7, 6.57, 8.22], "O50": [0.23, 3.8, 7.78], "O51": [7.38, 6.83, 1.28], "O52": [3.14, 6.65, 10.77], "O53": [8.52, 5.01, -0.41], "O54": [6.62, 6.85, 3.97], "O55": [0.58, 5.49, 10.41], "O56": [4.55, 3.29, 7.14], "O57": [1.14, 7.97, 9.26], "O58": [6.86, 3.77, 6.02], "O59": [8.62, 2.05, 10.14], "O60": [10.62, 3.19, 0.37], "O61": [4.99, 10.04, 10.66], "O62": [4.4, 11.19, 8.19], "O63": [8.04, 2.16, 1.15], "O64": [2.14, 5.97, 3.77], "O65": [4.03, 8.07, 3.84], "O66": [1.07, 1.43, 1.32], "O67": [0.4, 6.15, 6.09], "O68": [5.0, 7.61, 8.61], "O70": [6.78, 1.34, 7.59], "O71": [6.24, 0.71, 10.17], "O72": [2.82, 2.21, 3.36], "O73": [-0.54, 9.14, 1.95], "O74": [10.12, 5.65, 1.72], "O75": [7.11, 10.03, 0.92], "O76": [1.66, 10.79, 9.18], "O77": [2.81, 8.24, 7.12], "O78": [11.37, 3.57, 3.33], "O79": [10.56, 6.65, 8.28], "O80": [5.87, 5.84, 10.45], "O81": [3.79, 3.81, 9.99], "O83": [3.43, 0.98, 10.71], "O84": [2.33, 5.65, 8.2], "O85": [11.5, 9.86, 10.78], "O86": [1.36, 8.52, 4.71], "O88": [3.23, 3.18, 0.71], "O89": [4.47, 6.09, 6.17], "O90": [6.52, 3.52, 9.19], "O91": [1.01, 4.21, 1.65], "O92": [9.57, 7.68, 11.85], "O93": [8.17, 11.52, 2.92], "O95": [5.9, 3.49, 0.03], "O97": [10.26, 1.2, 2.66], "O98": [5.21, 1.48, 5.13], "O99": [4.67, 5.86, 2.13], "O100": [7.08, 8.24, 10.45], "O101": [8.85, 8.71, 2.74], "O102": [2.29, 4.14, 5.88], "O103": [1.15, 2.54, 10.4], "O104": [5.46, 2.03, 2.4], "O105": [2.35, 9.35, 11.47], "O106": [10.38, 4.11, 9.65], "O107": [7.06, 4.39, 2.52], "O108": [9.13, 5.53, 6.08], "Ti109": [10.35, 9.39, 12.07]}}, {"charge": "0", "unpaired_electrons": 0, "carriers": "some trapped elsewhere in the film", "lowest_of_the_charges_tried_at_fermi_levels": "unknown, as one charge has no reliable energy", "bonds_of_the_added_Ti": "O at 1.76, O at 1.80, O at 1.83, O at 1.83 Å", "shortest_new_or_shortened_unbridged_contacts_between_the_films_cations": ["Ge2–Ge20 at 2.51 Å"], "trapped_pairs": [{"what": "a pair of electrons", "mainly_on": [{"atom": "Ge23", "share": 0.41, "from_the_added_atom_angstrom": 3.8, "bonds": "O at 1.76, O at 2.03 Å"}, {"atom": "O66", "share": 0.12, "from_the_added_atom_angstrom": 4.6, "bonds": "Ge at 1.75, Ge at 1.76 Å"}]}, {"what": "a pair of electrons", "mainly_on": [{"atom": "Ge2", "share": 0.23, "from_the_added_atom_angstrom": 4.1, "bonds": "O at 1.77, O at 1.77, O at 1.80, Ge at 2.51 Å"}, {"atom": "O92", "share": 0.16, "from_the_added_atom_angstrom": 1.8, "bonds": "Ti at 1.76, Ge at 1.87 Å"}, {"atom": "O53", "share": 0.13, "from_the_added_atom_angstrom": 5.5, "bonds": "Ge at 1.73, Ge at 1.94 Å"}, {"atom": "Ge20", "share": 0.12, "from_the_added_atom_angstrom": 3.6, "bonds": "O at 1.80, O at 1.81, O at 1.87, O at 1.94, Ge at 2.51 Å"}]}], "unpaired_electrons_tried_in_either_method": [0, 2, 4], "starts": {"HSE06": 2, "r²SCAN": 18}, "largest_force_ev_per_angstrom": 0.011, "relaxed_positions_of_atoms_that_moved_over_0.15_angstrom": {"Ge1": [6.49, 6.08, 2.3], "Ge2": [10.37, 5.96, 10.09], "Ge3": [8.54, 3.91, 6.02], "Ge4": [8.77, 0.79, 1.87], "Ge5": [1.55, 6.45, 9.85], "Ge6": [4.46, 7.58, 7.02], "Ge9": [2.05, 2.79, 1.83], "Ge10": [11.17, 4.32, 1.68], "Ge12": [10.49, 8.91, 3.29], "Ge14": [5.92, 2.31, 6.45], "Ge17": [7.56, 9.94, 2.64], "Ge18": [10.39, 2.39, 4.03], "Ge20": [9.06, 6.39, 0.29], "Ge21": [9.25, 3.37, 10.88], "Ge22": [9.1, 6.86, 7.34], "Ge23": [12.18, 13.06, -0.33], "Ge24": [6.4, 7.13, 9.32], "Ge25": [1.26, 9.47, 10.18], "Ge26": [6.06, 9.04, 11.62], "Ge27": [5.54, 4.18, 10.33], "Ge28": [6.62, 3.14, 1.47], "Ge30": [4.55, 2.52, 3.77], "Ge31": [5.71, 8.22, 4.39], "Ge32": [1.63, 9.08, 6.28], "Ge33": [0.82, 6.81, 4.52], "Ge34": [3.4, 6.76, 2.87], "Ge35": [4.04, 4.41, 6.08], "O37": [11.14, 7.31, 3.6], "O40": [6.18, 9.71, 3.65], "O41": [5.65, 8.47, 6.11], "O42": [2.53, 7.64, 1.66], "O44": [5.01, 8.19, 0.55], "O46": [9.28, -0.26, 0.61], "O47": [4.59, 4.14, 4.43], "O48": [8.9, 3.18, 4.48], "O49": [7.55, 6.65, 8.13], "O50": [0.13, 3.69, 7.61], "O51": [7.49, 6.84, 1.07], "O52": [2.93, 6.54, 10.91], "O53": [8.32, 4.66, -0.2], "O54": [6.71, 6.92, 3.82], "O55": [0.18, 5.86, 10.74], "O56": [4.52, 3.1, 7.13], "O57": [1.25, 8.04, 9.22], "O58": [6.83, 3.76, 6.09], "O59": [8.7, 1.91, 10.06], "O60": [10.65, 3.11, 0.37], "O61": [5.01, 10.12, 10.77], "O62": [4.45, 11.17, 8.2], "O63": [8.02, 2.17, 1.12], "O64": [2.1, 5.93, 3.73], "O65": [4.04, 7.87, 4.06], "O66": [1.1, 1.42, 1.31], "O67": [0.35, 6.17, 6.08], "O68": [4.95, 7.83, 8.66], "O70": [6.8, 1.26, 7.55], "O71": [6.25, 0.74, 10.15], "O72": [2.86, 2.31, 3.3], "O73": [-0.55, 9.27, 2.07], "O74": [10.19, 5.71, 1.51], "O75": [7.12, 10.04, 0.96], "O76": [1.72, 10.82, 9.19], "O77": [2.77, 7.95, 6.94], "O78": [11.31, 3.67, 3.3], "O79": [10.39, 6.72, 8.49], "O80": [5.86, 5.86, 10.36], "O81": [3.89, 3.8, 9.87], "O83": [3.41, 1.02, 10.64], "O84": [2.01, 5.5, 8.47], "O85": [11.58, 9.94, 10.79], "O86": [1.31, 8.49, 4.68], "O88": [3.21, 3.23, 0.62], "O89": [4.7, 5.91, 6.61], "O90": [6.64, 3.49, 9.16], "O91": [1.01, 4.2, 1.61], "O92": [9.52, 8.0, 12.04], "O93": [8.13, 11.55, 2.95], "O95": [5.81, 3.49, -0.01], "O97": [10.21, 1.27, 2.72], "O98": [5.27, 1.5, 5.03], "O99": [4.72, 5.9, 2.1], "O100": [7.09, 8.29, 10.42], "O101": [8.78, 8.74, 2.94], "O102": [2.32, 4.29, 5.99], "O104": [5.49, 2.17, 2.36], "O105": [2.43, 9.35, 11.47], "O107": [7.07, 4.46, 2.49], "O108": [9.13, 5.54, 6.18], "Ti109": [10.42, 9.51, 12.13]}}]}